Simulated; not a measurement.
{"series": "Core levels of the products of the adsorption of HCHO on hydroxylated SiO₂", "what_changes": "its form and face", "about": "These values are gathered from the members' own records, and the series may have further members that aren't given here. A pair of members is compared in the methods that have both. The methods disagree on it if two put it in opposite orders, each by more than any stated margin, and it's otherwise too close to tell if one is within that margin. Signs are counted likewise. A percentage is null where the mean size is within the margin. Agreement between methods doesn't show that they're right.", "quantities": [{"quantity": "O 1s binding energy from the clean face's vacuum level, in eV", "methods_and_checks": ["Plane-wave PAW DFT in VASP 6.6.1, as the difference of total energies with and without a core hole, corrected on a surface for the hole's periodic images. Each functional takes the same structure, which r²SCAN+rVV10 in our DFT code relaxed, mostly from a learned potential's proposal. Each element's binding energies are tied to one measured line, so the functionals' agreement on their size shows little, and it's their changes between members that test them. The runs have a frozen core, and on our test molecules r²SCAN's 2p shifts of Al, Si, P and S were on average 6 to 7% larger than all-electron PySCF's, by up to 0.6 eV, and some metals' were off by as large a share or more. A small shift whose initial- and final-state parts nearly cancel can be off by a larger one. A member with unlike atoms of an element gives the sort that its note names. Unless the quantity names an element, that atom can be of another element from one member to the next, as the one that binds comes first. Outside metals each face has its own zero, its vacuum level, so a change of binding energy between faces includes that of their potentials, and spectra wouldn't show it as it stands. Members can differ in their site and coverage, and their own records have the known errors."], "members": [{"member": "α-quartz SiO₂(0001) with 9.7 geminal silanols per nm²", "note": "1s of O in CH2O, bonded to C, and to Si of the surface; its sort is unchecked against measurements", "r²SCAN": 538.25, "HSE06": 538.26, "PBEsol": 538.3}, {"member": "α-cristobalite SiO₂(101) with 4.9 single silanols per nm²", "note": "1s of O in CH2O, bonded to C, and to Si of the surface; its sort is unchecked against measurements", "r²SCAN": 538.1, "HSE06": 538.09, "PBEsol": 538.13}, {"member": "amorphous SiO₂ with 4.1 OH per nm²", "note": "1s of O in CH2O, bonded to C, and to Si of the surface; its sort is unchecked against measurements", "r²SCAN": 538.48, "HSE06": 538.46, "PBEsol": 538.48}], "agreement": {"margin": 0.1, "all methods": {"on_each_member's_sign": {"agree": 3, "disagree": 0}, "on_each_pair's_order": {"agree": 3, "disagree": 0}}, "HSE06 against r²SCAN": {"on_each_member's_sign": {"agree": 3, "disagree": 0}, "on_each_pair's_order": {"agree": 3, "disagree": 0}, "mean_difference": -0.00667, "mean_absolute_difference_as_percent_of_the_mean_size": 0.0, "mean_absolute_difference_in_changes_between_members_as_percent_of_their_mean_size": 7.9}, "PBEsol against r²SCAN": {"on_each_member's_sign": {"agree": 3, "disagree": 0}, "on_each_pair's_order": {"agree": 3, "disagree": 0}, "mean_difference": 0.0267, "mean_absolute_difference_as_percent_of_the_mean_size": 0.0, "mean_absolute_difference_in_changes_between_members_as_percent_of_their_mean_size": 13.2}}}, {"quantity": "shift from free HCHO's O bonded to C, in eV", "methods_and_checks": ["Plane-wave PAW DFT in VASP 6.6.1, as the difference of total energies with and without a core hole, corrected on a surface for the hole's periodic images. Each functional takes the same structure, which r²SCAN+rVV10 in our DFT code relaxed, mostly from a learned potential's proposal. Each element's binding energies are tied to one measured line, so the functionals' agreement on their size shows little, and it's their changes between members that test them. The runs have a frozen core, and on our test molecules r²SCAN's 2p shifts of Al, Si, P and S were on average 6 to 7% larger than all-electron PySCF's, by up to 0.6 eV, and some metals' were off by as large a share or more. A small shift whose initial- and final-state parts nearly cancel can be off by a larger one. A member with unlike atoms of an element gives the sort that its note names. Unless the quantity names an element, that atom can be of another element from one member to the next, as the one that binds comes first. Outside metals each face has its own zero, its vacuum level, so a change of binding energy between faces includes that of their potentials, and spectra wouldn't show it as it stands. Members can differ in their site and coverage, and their own records have the known errors."], "members": [{"member": "α-quartz SiO₂(0001) with 9.7 geminal silanols per nm²", "note": "1s of O in CH2O, bonded to C, and to Si of the surface; counted from free HCHO's O bonded to C; its sort is unchecked against measurements", "r²SCAN": -1.2, "HSE06": -1.17, "PBEsol": -1.3}, {"member": "α-cristobalite SiO₂(101) with 4.9 single silanols per nm²", "note": "1s of O in CH2O, bonded to C, and to Si of the surface; counted from free HCHO's O bonded to C; its sort is unchecked against measurements", "r²SCAN": -1.34, "HSE06": -1.33, "PBEsol": -1.48}, {"member": "amorphous SiO₂ with 4.1 OH per nm²", "note": "1s of O in CH2O, bonded to C, and to Si of the surface; counted from free HCHO's O bonded to C; its sort is unchecked against measurements", "r²SCAN": -0.97, "HSE06": -0.96, "PBEsol": -1.12}], "agreement": {"margin": 0.1, "all methods": {"on_each_member's_sign": {"agree": 3, "disagree": 0}, "on_each_pair's_order": {"agree": 3, "disagree": 0}}, "HSE06 against r²SCAN": {"on_each_member's_sign": {"agree": 3, "disagree": 0}, "on_each_pair's_order": {"agree": 3, "disagree": 0}, "mean_difference": 0.0167, "mean_absolute_difference_as_percent_of_the_mean_size": 1.4, "mean_absolute_difference_in_changes_between_members_as_percent_of_their_mean_size": 5.4}, "PBEsol against r²SCAN": {"on_each_member's_sign": {"agree": 3, "disagree": 0}, "on_each_pair's_order": {"agree": 3, "disagree": 0}, "mean_difference": -0.13, "mean_absolute_difference_as_percent_of_the_mean_size": 11.1, "mean_absolute_difference_in_changes_between_members_as_percent_of_their_mean_size": 13.5}}}, {"quantity": "C 1s binding energy from the clean face's vacuum level, in eV", "methods_and_checks": ["Plane-wave PAW DFT in VASP 6.6.1, as the difference of total energies with and without a core hole, corrected on a surface for the hole's periodic images. Each functional takes the same structure, which r²SCAN+rVV10 in our DFT code relaxed, mostly from a learned potential's proposal. Each element's binding energies are tied to one measured line, so the functionals' agreement on their size shows little, and it's their changes between members that test them. The runs have a frozen core, and on our test molecules r²SCAN's 2p shifts of Al, Si, P and S were on average 6 to 7% larger than all-electron PySCF's, by up to 0.6 eV, and some metals' were off by as large a share or more. A small shift whose initial- and final-state parts nearly cancel can be off by a larger one. A member with unlike atoms of an element gives the sort that its note names. Unless the quantity names an element, that atom can be of another element from one member to the next, as the one that binds comes first. Outside metals each face has its own zero, its vacuum level, so a change of binding energy between faces includes that of their potentials, and spectra wouldn't show it as it stands. Members can differ in their site and coverage, and their own records have the known errors."], "members": [{"member": "α-quartz SiO₂(0001) with 9.7 geminal silanols per nm²", "note": "1s of C in CH2O, bonded to 2 H and O, and to O of the surface; its sort is unchecked against measurements", "r²SCAN": 293.85, "HSE06": 293.93, "PBEsol": 293.72}, {"member": "α-cristobalite SiO₂(101) with 4.9 single silanols per nm²", "note": "1s of C in CH2O, bonded to 2 H and O, and to O of the surface; its sort is unchecked against measurements", "r²SCAN": 293.97, "HSE06": 294.05, "PBEsol": 293.83}, {"member": "amorphous SiO₂ with 4.1 OH per nm²", "note": "1s of C in CH2O, bonded to 2 H and O, and to O of the surface; its sort is unchecked against measurements", "r²SCAN": 294.39, "HSE06": 294.47, "PBEsol": 294.22}], "agreement": {"margin": 0.1, "all methods": {"on_each_member's_sign": {"agree": 3, "disagree": 0}, "on_each_pair's_order": {"agree": 3, "disagree": 0}}, "HSE06 against r²SCAN": {"on_each_member's_sign": {"agree": 3, "disagree": 0}, "on_each_pair's_order": {"agree": 3, "disagree": 0}, "mean_difference": 0.08, "mean_absolute_difference_as_percent_of_the_mean_size": 0.0, "mean_absolute_difference_in_changes_between_members_as_percent_of_their_mean_size": 0.0}, "PBEsol against r²SCAN": {"on_each_member's_sign": {"agree": 3, "disagree": 0}, "on_each_pair's_order": {"agree": 3, "disagree": 0}, "mean_difference": -0.147, "mean_absolute_difference_as_percent_of_the_mean_size": 0.0, "mean_absolute_difference_in_changes_between_members_as_percent_of_their_mean_size": 7.4}}}, {"quantity": "shift from free HCHO's C bonded to 2 H and O, in eV", "methods_and_checks": ["Plane-wave PAW DFT in VASP 6.6.1, as the difference of total energies with and without a core hole, corrected on a surface for the hole's periodic images. Each functional takes the same structure, which r²SCAN+rVV10 in our DFT code relaxed, mostly from a learned potential's proposal. Each element's binding energies are tied to one measured line, so the functionals' agreement on their size shows little, and it's their changes between members that test them. The runs have a frozen core, and on our test molecules r²SCAN's 2p shifts of Al, Si, P and S were on average 6 to 7% larger than all-electron PySCF's, by up to 0.6 eV, and some metals' were off by as large a share or more. A small shift whose initial- and final-state parts nearly cancel can be off by a larger one. A member with unlike atoms of an element gives the sort that its note names. Unless the quantity names an element, that atom can be of another element from one member to the next, as the one that binds comes first. Outside metals each face has its own zero, its vacuum level, so a change of binding energy between faces includes that of their potentials, and spectra wouldn't show it as it stands. Members can differ in their site and coverage, and their own records have the known errors."], "members": [{"member": "α-quartz SiO₂(0001) with 9.7 geminal silanols per nm²", "note": "1s of C in CH2O, bonded to 2 H and O, and to O of the surface; counted from free HCHO's C bonded to 2 H and O; its sort is unchecked against measurements", "r²SCAN": -0.79, "HSE06": -0.74, "PBEsol": -0.86}, {"member": "α-cristobalite SiO₂(101) with 4.9 single silanols per nm²", "note": "1s of C in CH2O, bonded to 2 H and O, and to O of the surface; counted from free HCHO's C bonded to 2 H and O; its sort is unchecked against measurements", "r²SCAN": -0.67, "HSE06": -0.62, "PBEsol": -0.75}, {"member": "amorphous SiO₂ with 4.1 OH per nm²", "note": "1s of C in CH2O, bonded to 2 H and O, and to O of the surface; counted from free HCHO's C bonded to 2 H and O; its sort is unchecked against measurements", "r²SCAN": -0.25, "HSE06": -0.2, "PBEsol": -0.37}], "agreement": {"margin": 0.1, "all methods": {"on_each_member's_sign": {"agree": 3, "disagree": 0}, "on_each_pair's_order": {"agree": 3, "disagree": 0}}, "HSE06 against r²SCAN": {"on_each_member's_sign": {"agree": 3, "disagree": 0}, "on_each_pair's_order": {"agree": 3, "disagree": 0}, "mean_difference": 0.05, "mean_absolute_difference_as_percent_of_the_mean_size": 8.8, "mean_absolute_difference_in_changes_between_members_as_percent_of_their_mean_size": 0.0}, "PBEsol against r²SCAN": {"on_each_member's_sign": {"agree": 3, "disagree": 0}, "on_each_pair's_order": {"agree": 3, "disagree": 0}, "mean_difference": -0.09, "mean_absolute_difference_as_percent_of_the_mean_size": 15.8, "mean_absolute_difference_in_changes_between_members_as_percent_of_their_mean_size": 9.3}}}, {"quantity": "shift from the substrate's own line, of a surface atom that the species has changed, in eV", "methods_and_checks": ["Plane-wave PAW DFT in VASP 6.6.1, as the difference of total energies with and without a core hole, corrected on a surface for the hole's periodic images. Each functional takes the same structure, which r²SCAN+rVV10 in our DFT code relaxed, mostly from a learned potential's proposal. Each element's binding energies are tied to one measured line, so the functionals' agreement on their size shows little, and it's their changes between members that test them. The runs have a frozen core, and on our test molecules r²SCAN's 2p shifts of Al, Si, P and S were on average 6 to 7% larger than all-electron PySCF's, by up to 0.6 eV, and some metals' were off by as large a share or more. A small shift whose initial- and final-state parts nearly cancel can be off by a larger one. A member with unlike atoms of an element gives the sort that its note names. Unless the quantity names an element, that atom can be of another element from one member to the next, as the one that binds comes first. Outside metals each face has its own zero, its vacuum level, so a change of binding energy between faces includes that of their potentials, and spectra wouldn't show it as it stands. Members can differ in their site and coverage, and their own records have the known errors."], "members": [{"member": "α-quartz SiO₂(0001) with 9.7 geminal silanols per nm²", "note": "2p3/2 of surface Si bonded to 3 O, and to O of the species; its sort is unchecked against measurements", "r²SCAN": -0.05, "HSE06": -0.04, "PBEsol": -0.03}, {"member": "α-cristobalite SiO₂(101) with 4.9 single silanols per nm²", "note": "2p3/2 of surface Si bonded to 3 O, and to O of the species; its sort is unchecked against measurements", "r²SCAN": -0.1, "HSE06": -0.09, "PBEsol": -0.09}, {"member": "amorphous SiO₂ with 4.1 OH per nm²", "note": "2p3/2 of surface Si bonded to 3 O, and to O of the species; its sort is unchecked against measurements", "r²SCAN": -0.04, "HSE06": -0.04, "PBEsol": -0.01}], "agreement": {"margin": 0.1, "all methods": {"on_each_member's_sign": {"agree": 0, "disagree": 0, "too_close_to_tell": 3}, "on_each_pair's_order": {"agree": 0, "disagree": 0, "too_close_to_tell": 3}}, "HSE06 against r²SCAN": {"on_each_member's_sign": {"agree": 0, "disagree": 0, "too_close_to_tell": 3}, "on_each_pair's_order": {"agree": 0, "disagree": 0, "too_close_to_tell": 3}, "mean_difference": 0.00667, "mean_absolute_difference_as_percent_of_the_mean_size": null, "mean_absolute_difference_in_changes_between_members_as_percent_of_their_mean_size": null}, "PBEsol against r²SCAN": {"on_each_member's_sign": {"agree": 0, "disagree": 0, "too_close_to_tell": 3}, "on_each_pair's_order": {"agree": 0, "disagree": 0, "too_close_to_tell": 3}, "mean_difference": 0.02, "mean_absolute_difference_as_percent_of_the_mean_size": null, "mean_absolute_difference_in_changes_between_members_as_percent_of_their_mean_size": null}}}]}